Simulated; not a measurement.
{"formula": "ScZrAl", "space_group": "I4mm", "property": "optical response and colour of a metal", "method": {"name": "r²SCAN", "program": "dft", "known_error": "In our tests on 21 metals, its reflectance near 633 nm missed the measured one by 4 percentage points in the median, but by 19 to 28 in copper, TiN and AuAl₂, and in an earlier test by 38 in VN."}, "notes": ["The spectrum is that of independent particles, without local fields or spin–orbit coupling. The free electrons' damping isn't calculated, but taken as 0.1 eV. The transitions between bands are smeared by 0.1 eV, and their lifetimes, which would smooth peaks and dips, are left out.", "A reflectance is a flat surface's at normal incidence, and the colour is that of its mirror reflection in daylight. They and ε are means over polarisations. The film is free-standing and has that mean ε, and the sunlight is AM1.5G. The sphere is far smaller than the wavelength, and a value for a range is a mean over photon energy. The dip is the lowest clear local minimum from 390 to 750 nm, and its place is only rough.", "The lowest plasmon is taken as the first energy at which ε₁ rises through zero with an ε₂ under 2, or under 5 if that zero is sharp. The strongest peak of energy loss can lie far higher. Over 8 eV ε₁ often grazes zero, so the plasmon can be many eV wide, and another zero could have counted. Its energy hasn't been tested against measurement."], "values": {"unscreened_plasma_energy_of_free_electrons_eV": 3.69, "least_unscreened_plasma_energy_over_polarisations_eV": 2.62, "polarisation_of_plasmon_and_onset": "across c", "lowest_plasmon_eV": 15.33, "interband_onset_eV": null, "reflectance_percent": {"450 nm": 46, "550 nm": 57, "633 nm": 54, "650 nm": 55}, "permittivity_at_633_nm": {"ε1": -1.7, "ε2": 19}, "dip_in_reflectance": {"wavelength_nm": 450, "reflectance_percent": 46}, "interband_ε2": {"0.5 eV": 49, "0.75 eV": 45, "1 eV": 39, "1.25 eV": 31, "1.5 eV": 28, "2 eV": 19, "3 eV": 16, "5 eV": 7.3}, "plasmonic_quality_−ε1/ε2_at_633_nm": 0.09, "colour_CIELAB": {"L*": 79, "a*": -5, "b*": 8, "C*": 10}, "sunlight_absorbed_by_an_opaque_piece_percent": 41, "daylight_through_a_10_nm_film_percent": 23, "width_of_hyperbolic_range_eV": 0.0, "absorption_of_a_small_sphere_in_water_um2_per_um3": {"400 to 700 nm": 16, "700 to 1350 nm": 4.8}, "mean_interband_ε2_from_800_to_2500_nm": 38}, "structure": {"cell": {"a": 3.188, "c": 12.377}, "sites": [["Sc", "2a", 0, 0, 0], ["Zr", "2a", 0, 0, 0.3171], ["Al", "2a", 0, 0, 0.6603]], "relaxed_in": "r²SCAN", "starting_structure": "a calculated one from the Alexandria database"}, "ground_state": {"method": "r²SCAN", "program": "dft", "energy_above_hull_meV_per_atom": 81, "magnetic_order": "none"}, "notes_on_the_results": {"notes": ["The free electrons' plasma energy is 3.69 eV (4.1 across c and 2.6 along c). The plasmon is given for light polarised across c, where the crystal conducts best. That polarisation's ε₁ first rises through zero at 2.62 eV, but with an ε₂ of 12 that is too damped to count as a plasmon. The lowest zero that is sharp, or has little loss, is the plasmon at 15.33 eV. By axis, the lowest plasmons are: none under 8 eV (a zero at 2.62 eV is too damped) across c and 6.67 eV (a zero at 0.30 eV is too damped) along c.", "Up to 8 eV, the mean ε₂ of the transitions between bands has local peaks of 52 at 0.6 eV, 16 at 3.0 eV and 8.0 at 6.8 eV. For light polarised across c, the ε₂ of the transitions between bands is already over 1 at 0.3 eV, the lowest energy that is looked at, so no onset is given. A clear window, in which it stays under 1 just above the plasmon, is looked for only where the plasmon lies under 5 eV.", "At 633 nm, by axis, ε is −2.8 + 20i across c and 0.56 + 17i along c. Depending on the polarisation, it reflects 56% across c and 51% along c, a contrast of 6 points by the unrounded values.", "The absorption of a small sphere of it in water has no strong, clear peak between 0.5 and 5 eV, but rises to 74 μm² per μm³ by 5 eV. The sphere's plasmon needs ε₁ near −3.5 and a small ε₂.", "From 0.31 eV to 1.21 eV, ε₁ is negative for one polarisation and positive for another, and that is the widest of several such stretches. But to count as hyperbolic it has to be larger in size than ε₂ in both, and no such range is 0.05 eV wide. Within that stretch it comes nearest at 0.41 eV, where ε is −42 + 70i across c and 26 + 46i along c."]}, "run_times": {"this_property": ["r²SCAN single point with independent-particle optics (3 atoms, 1,125 k-points, 43 bands, k·p interpolation between the k-points): 32 s on 4 vCPUs (AMD EPYC)."]}}